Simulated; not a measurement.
{"molecule": "RuI3", "what": "The cross section and rate for the ionisation of ruthenium triiodide by electrons, with its polarisability, in the gas", "formula": "I3Ru", "about": "Each species is calculated as one molecule in vacuum, in its lowest form found. Molecules are chosen to fill series, and some have never been made.", "series": ["The ions of MI3, in the gas", "The ions of RuX3, in the gas", "The ions of RuIₙ, in the gas"], "method": {"structure": "The lowest form found of the neutral, a quartet, from starts that the learned potential OrbMol-v2 proposed. It was relaxed in ωB97X-D3(BJ), in PySCF.", "cross_section": "The binary-encounter-Bethe (BEB) model of Kim and Rudd (Phys. Rev. A 50, 3954), a formula with no fitted constant, on the binding and kinetic energies of Hartree–Fock orbitals from PySCF 2.15.1. Those are in def2-TZVP. The level with the largest share (56%) of the orbital that ωB97X-D3(BJ)'s ion lacks is moved to ωB97M-V's vertical ionisation energy, as is any that lies above that, and the others keep Hartree–Fock's energies, which are often too deep. The rates depend strongly on those levels, so they're rougher than the peak. It's the total over all the ions that a collision gives, but leaves out excitation followed by autoionisation. Orbitals of like energies are listed together. Atoms beyond Ne have that basis uncontracted, and SBKJC core potentials, after Huo and Kim (Chem. Phys. Lett. 319, 576). Ionisation from those cores is left out.", "on_G₀W₀'s_levels": "The same sum, on ωB97X-D3(BJ)'s orbitals in that basis, with their binding energies from PySCF's G₀W₀ (density-fitted, by analytic continuation), and with no level moved. Each estimates a band of the photoelectron spectrum, without spin–orbit coupling, though beyond about 20 eV a real band often breaks up into satellites. Levels that DFT puts deeper than 40 eV only keep DFT's energies, and are marked so. A level's make-up is Löwdin's, in the free atoms' orbitals. Each spin has levels of its own, which only roughly stand for the ion's multiplets.", "dipole_and_polarisability": "ωB97M-V without its VV10 term, in PySCF, with all electrons in x2c-TZVPPall and diffuse functions. The polarisability is the electronic part alone, from the dipole in small static fields."}, "checks_against_measurements": ["On 1 measured peak cross section of a transition metal's compound, BEB on Hartree–Fock's levels is off by 0.30 Å² (2.0%), but that is too few to judge. BEB on G₀W₀'s levels is off by 9.7%.", "The rates, and the cross sections away from the peak, aren't checked.", "On 23 measured first photoelectron bands of transition metals' compounds (mostly closed shells), G₀W₀ is off by a mean of 0.25 eV (2.6%) and at most 0.7 eV, which passes the limit of 5% that was set beforehand. Their deeper levels aren't checked.", "On 16 measured polarisabilities (of hydrides, halides, three metallocenes and OsO4), ωB97M-V is off by a mean of 0.31 Å³ (3.6%), which passes the limit of 6% that was set beforehand, as do its trends. It had no case like this one, so this counts as unchecked."], "vertical_ionisation_energy_eV": {"ωB97M-V": 8.68, "PBE0-D3(BJ)": 8.3, "r²SCAN-D4": 8.12, "B2GP-PLYP-D3(BJ)": 8.09, "CCSD(T)": 8.35}, "Hartree–Fock_orbitals_[binding_eV,kinetic_eV,electrons]": [[9.8, 14.5, 2], [10.2, 18.6, 1], [10.2, 22.2, 1], [10.4, 13.3, 1], [10.5, 16.7, 2], [10.9, 14.0, 2], [11.3, 13.5, 2], [11.6, 17.5, 1], [11.6, 21.6, 1], [11.7, 14.6, 1], [11.7, 36.0, 1, "moved to the ionisation energy"], [12.1, 15.6, 1], [13.1, 24.1, 1], [14.4, 41.3, 1], [15.5, 60.7, 1], [16.2, 52.0, 1], [17.0, 68.6, 2], [17.9, 64.5, 1], [24.4, 11.6, 3], [24.6, 13.9, 1], [24.9, 11.2, 1], [25.4, 11.5, 1], [59.8, 60.6, 3], [67.0, 60.2, 3], [88.0, 37.6, 1], [93.8, 37.2, 1]], "BEB_cross_section_Å²": {"10 eV": 0.151, "12 eV": 1.78, "15 eV": 5.46, "20 eV": 10.4, "30 eV": 15.9, "50 eV": 19.1, "70 eV": 19.1, "100 eV": 17.7, "200 eV": 13.2, "500 eV": 7.44, "1000 eV": 4.44}, "its_peak": {"eV": 58, "Å²": 19.3}, "BEB_rate_coefficient_for_Maxwellian_electrons_m³_per_s": {"kT = 2 eV": {"value": 9e-16, "with_the_methods'_highest_and_lowest_ionisation_energies": [9e-16, 9.6e-16]}, "kT = 3 eV": {"value": 6.7e-15, "with_the_methods'_highest_and_lowest_ionisation_energies": [6.7e-15, 6.9e-15]}, "kT = 5 eV": {"value": 3.8e-14, "with_the_methods'_highest_and_lowest_ionisation_energies": [3.8e-14, 3.9e-14]}, "kT = 10 eV": {"value": 1.7e-13, "with_the_methods'_highest_and_lowest_ionisation_energies": [1.7e-13, 1.7e-13]}}, "on_G₀W₀'s_levels": {"G₀W₀_levels_[binding_eV,kinetic_eV,electrons,make-up]": [[9.0, 31.2, 1, "80% I 5p"], [9.0, 44.7, 1, "56% Ru 4d, 33% I 5p"], [9.2, 14.6, 1, "100% I 5p"], [9.3, 28.1, 1, "83% I 5p"], [9.6, 15.2, 1, "99% I 5p"], [9.6, 25.2, 1, "86% I 5p"], [9.9, 14.5, 1, "94% I 5p"], [10.0, 42.4, 1, "48% Ru 4d, 39% I 5p"], [10.1, 18.4, 1, "88% I 5p"], [10.4, 19.5, 1, "78% I 5p, 22% Ru 4d"], [10.5, 14.0, 1, "97% I 5p"], [10.5, 15.6, 2, "91% I 5p"], [10.7, 15.8, 1, "97% I 5p"], [10.9, 15.1, 1, "97% I 5p"], [11.4, 25.1, 1, "63% I 5p, 36% Ru 4d"], [11.9, 31.6, 1, "59% I 5p, 35% Ru 4d"], [12.2, 29.9, 1, "57% I 5p, 36% Ru 4d"], [12.2, 56.5, 2, "84% Ru 4d"], [12.4, 39.9, 1, "49% Ru 4d, 45% I 5p"], [12.9, 37.4, 1, "49% Ru 4d, 44% I 5p"], [13.2, 52.0, 1, "78% Ru 4d, 20% I 5p"], [21.0, 11.9, 3, "96% I 5s"], [21.3, 12.6, 1, "91% I 5s"], [21.5, 11.0, 2, "85% I 5s"], [54.1, 60.6, 3, "99% Ru 4p", "DFT's"], [56.6, 60.6, 3, "99% Ru 4p", "DFT's"], [77.8, 37.6, 1, "98% Ru 4s", "DFT's"], [80.0, 37.6, 1, "98% Ru 4s", "DFT's"]], "BEB_cross_section_Å²": {"10 eV": 0.394, "12 eV": 2.75, "15 eV": 7.08, "20 eV": 12.5, "30 eV": 18.7, "50 eV": 22.2, "70 eV": 22.0, "100 eV": 20.4, "200 eV": 15.1, "500 eV": 8.49, "1000 eV": 5.05}, "its_peak": {"eV": 57, "Å²": 22.3}, "BEB_rate_coefficient_for_Maxwellian_electrons_m³_per_s": {"kT = 2 eV": 1.3e-15, "kT = 3 eV": 8.9e-15, "kT = 5 eV": 4.8e-14, "kT = 10 eV": 2e-13}, "agreement": "Its first level, at 9.03 eV, is 3% above ωB97M-V's vertical ionisation energy without its spin–orbit shift. Its peak is 16% above that on Hartree–Fock's levels, and its rate at kT = 3 eV is 33% above theirs."}, "in_ωB97M-V": {"dipole_moment_D": 0.24, "mean_polarisability_Å³": 23.9}, "atoms_in_ωB97X-D3(BJ)_Å": "Ru 0.000 0.000 0.000; I 1.318 -0.912 -1.914; I 0.080 2.441 -0.270; I -1.363 -0.383 2.057", "run_times": ["ωB97X-D3(BJ) relaxations of a neutral species, with its vibrations, and its single points in four functionals and with spin–orbit coupling, and its ions at that structure, its Hartree–Fock orbitals and its dipole in small fields, in PySCF (4 atoms): 2,068 s on 8 vCPUs (AMD EPYC).", "ωB97X-D3(BJ) single points of a neutral and its cation, with the neutral's Hartree–Fock orbitals and G0W0 levels, in PySCF (4 atoms): 217 s on 8 vCPUs (Intel Xeon)."]}